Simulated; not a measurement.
{"formula": "RbNbWO6", "space_group": "Imma", "property": "effective masses", "method": {"name": "r²SCAN without spin–orbit coupling or phonons, as the bare bands' conductivity masses, averaged over each edge's carriers at 300 K", "program": "The DFT code and BoltzTraP2 26.3.1", "known_error": "In our tests against HSE06 with spin–orbit coupling, r²SCAN's mean masses were 8% off for the electrons of 12 semiconductors and 13% off for the holes of nine, which were mostly too light."}, "notes": ["A carrier's mass is the harmonic mean over directions.", "The distance to the next band is the least at one k-point, among the states within 0.1 eV of the edge.", "Spin–orbit coupling on its heavy atoms can change the masses markedly.", "Coordinates of k are in the reciprocal axes of the conventional cell.", "The remaining notes are on the crystal's structure and ground state.", "In a wide-gap oxide of Ti, V, Nb, Ta, Mo or W, the gap in r²SCAN is typically 0 to 15% below the measured edge of absorption, by our tests.", "With spin–orbit coupling a gap in r²SCAN is usually too narrow, so it needn't be nearer the real one than the gap without."], "caution": "The crystal's structure or ground state is in some doubt; see the notes after the results.", "values": {"electron_mass_mₑ": 1.0, "electron_masses_by_direction_mₑ": {"along a": 0.67, "along c": 1.3, "along b": 1.6}, "electron_density_of_states_mass_mₑ": 1.0, "effective_density_of_conduction_states_at_300_K_per_cm3": 2.6e+19, "conduction_bottom_at": "Γ", "distance_to_the_next_conduction_band_eV": 0.04, "hole_mass_mₑ": 2.2, "hole_masses_by_direction_mₑ": {"along b": 1.4, "along c": 2.6, "along a": 4.6}, "hole_density_of_states_mass_mₑ": 5.5, "effective_density_of_valence_states_at_300_K_per_cm3": 3.2e+20, "valence_top_at": "near k = (0, 0.68, 0)", "distance_to_the_next_valence_band_eV": 0.0}, "structure": {"cell": {"a": 7.293, "b": 7.354, "c": 10.388}, "sites": [["Rb", "4e", 0, 0.25, 0.6334], ["Nb", "4a", 0, 0, 0], ["W", "4c", 0.25, 0.25, 0.25], ["O", "4e", 0, 0.25, 0.3079], ["O", "4e", 0, 0.25, 0.9356], ["O", "16j", 0.1905, 0.0676, 0.1276]], "relaxed_in": "r²SCAN", "starting_structure": "a calculated one from the Materials Project"}, "ground_state": {"method": "r²SCAN", "program": "dft", "energy_above_hull_meV_per_atom": 13, "magnetic_order": "none"}, "notes_on_the_results": {"notes": ["The remaining notes are on the crystal's structure and ground state.", "The crystal lies 13 meV per atom above another structure of this formula, one from our own calculations in space group Cc."]}, "run_times": {"this_property": ["r²SCAN single point with band energies, 6 runs (18 atoms, 45 k-points): from 5 s (bands at 47 k-points) to 36 s (bands at 320 k-points) on 16 vCPUs, summing to 1.7 min.", "r²SCAN single point with band energies (18 atoms, 45 k-points, bands at 1 k-point): 12 s on 4 vCPUs (Intel Xeon).", "BoltzTraP2, band interpolation and Boltzmann transport (18 atoms, 12 bands, 543 irreducible k-points): 18 s on 4 vCPUs (AMD EPYC).", "Together these used 29 vCPU-minutes."]}}